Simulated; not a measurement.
{"formula": "Ca4MgS5", "space_group": "Immm", "property": "Seebeck coefficient against doping and temperature", "of": {"carriers": "holes"}, "method": {"name": "Boltzmann equation at a constant relaxation time, on r²SCAN's bands with spin–orbit coupling", "program": "The DFT code and BoltzTraP2 26.3.1", "known_error": "In our only tests with gaps over 1 eV in r²SCAN, on three oxides and TiCoSb, whose gaps reach 2.2 eV, it fell short of all 14 measured coefficients, typically by a third. Our checks add no k-points between the lines that a note describes, so a value can occasionally be off by several times what they show, above all where many bands cross near an edge, as in a supercell."}, "notes": ["Each mass is that of one parabolic band with as many holes and the same conductivity or Seebeck coefficient.", "The values without an axis are for grains of all orientations side by side.", "While one sign of carrier conducts, the coefficient depends on how the relaxation time changes with energy, and not on its length. The second set of values has scattering in proportion to the density of states, which in doped crystals missed measurements by more, nearly always falling short, and sometimes had the wrong sign.", "Doping only moves the Fermi level in the static crystal's bands, which is crude at 10²¹ per cm³. Phonon drag and polarons are left out, and whether the crystal can be so doped or so heated isn't calculated.", "The remaining notes are on the crystal's structure and ground state.", "The gap in r²SCAN is typically 20 to 30% too narrow, by our tests."], "values": {"net_doping_per_cm3": [1e+18, 1e+19, 1e+20, 1e+21], "seebeck_coefficient_microvolt_per_K": {"300 K": [523, 329, 161, 56], "600 K": [644, 446, 258, 102], "900 K": [707, 509, 314, 140]}, "seebeck_coefficient_with_scattering_by_density_of_states_microvolt_per_K": {"300 K": [435, 244, 93, 26], "600 K": [556, 359, 177, 53], "900 K": [624, 426, 235, 79]}, "seebeck_coefficient_by_axis_microvolt_per_K": {"a": {"300 K": [536, 341, 168, 60], "600 K": [654, 457, 267, 111], "900 K": [718, 520, 325, 150]}, "b": {"300 K": [507, 314, 153, 57], "600 K": [635, 438, 251, 104], "900 K": [703, 505, 311, 140]}, "c": {"300 K": [534, 338, 165, 50], "600 K": [643, 446, 255, 90], "900 K": [699, 501, 305, 127]}}, "conductivity_over_relaxation_time_1e18_per_ohm_m_s": {"300 K": [0.029, 0.29, 2.7, 23], "600 K": [0.026, 0.26, 2.5, 22], "900 K": [0.023, 0.23, 2.3, 20]}, "conductivity_over_relaxation_time_by_axis_1e18_per_ohm_m_s": {"a": {"300 K": [0.026, 0.26, 2.5, 24], "600 K": [0.025, 0.25, 2.4, 23], "900 K": [0.023, 0.23, 2.3, 22]}, "b": {"300 K": [0.036, 0.35, 3.0, 24], "600 K": [0.028, 0.28, 2.7, 23], "900 K": [0.025, 0.25, 2.4, 21]}, "c": {"300 K": [0.027, 0.26, 2.6, 23], "600 K": [0.024, 0.24, 2.4, 20], "900 K": [0.021, 0.21, 2.1, 18]}}, "fermi_level_below_the_valence_band_top_eV": {"300 K": [-0.08, -0.02, 0.05, 0.22], "600 K": [-0.24, -0.12, 0.01, 0.2], "900 K": [-0.43, -0.25, -0.06, 0.17]}, "conductivity_mass_in_electron_masses": {"300 K": [0.96, 0.97, 1.0, 1.2], "600 K": [1.1, 1.1, 1.1, 1.3], "900 K": [1.2, 1.2, 1.2, 1.4]}, "seebeck_mass_in_electron_masses": {"300 K": [1.3, 1.3, 1.5, 1.9], "600 K": [1.6, 1.6, 1.7, 1.8], "900 K": [1.7, 1.7, 1.8, 1.8]}, "highest_power_factor_over_relaxation_time_1e10_W_per_m_K2_s": {"300 K": 8.8, "600 K": 24, "900 K": 40}, "doping_at_that_power_factor_per_cm3": {"300 K": 5e+20, "600 K": 6e+20, "900 K": 8e+20}, "seebeck_coefficient_at_that_power_factor_microvolt_per_K": {"300 K": 88, "600 K": 134, "900 K": 153}, "with_a_coefficient_of_at_least_100_microvolt_per_K": {"highest_power_factor_over_relaxation_time_1e10_W_per_m_K2_s": {"300 K": 8.7}, "doping_at_that_power_factor_per_cm3": {"300 K": 3e+20}, "seebeck_coefficient_at_that_power_factor_microvolt_per_K": {"300 K": 100}}, "gap_of_these_bands_eV": 2.9}, "structure": {"cell": {"a": 3.95, "b": 5.636, "c": 19.79}, "sites": [["Ca", "4i", 0, 0, 0.1969], ["Ca", "4i", 0, 0, 0.4019], ["Mg", "2a", 0, 0, 0], ["S", "2d", 0.5, 0, 0.5], ["S", "4j", 0.5, 0, 0.0919], ["S", "4j", 0.5, 0, 0.2992]], "relaxed_in": "r²SCAN", "starting_structure": "a calculated one from the Alexandria database"}, "ground_state": {"method": "r²SCAN", "program": "dft", "energy_above_hull_meV_per_atom": 28, "magnetic_order": "none"}, "notes_on_the_results": {"notes": ["The bands have a gap of 2.90 eV, against a gap of 2.92 eV without spin–orbit coupling.", "Within 0.3 eV of their top, the valence bands have maxima at Γ (one valley), at Γ (one valley, 0.02 eV lower) and at Γ (one valley, 0.10 eV lower).", "The sums count the calculated bands' states within 1.2 eV of the band edges, with BoltzTraP2's limit on the Fermi function's argument (fd._FD_XMAX) set to 60. For the second set, our script finds the mean squared velocity at each energy in bins of 0.005 meV, on up to eight randomly shifted k-meshes.", "BoltzTraP2 interpolated the bands from 500 k-points that symmetry leaves distinct, and misses further points near the edges by about 1 meV. The crystal's lattice planes lie up to 9.9 Å apart, so each k-point near a band edge was put on a line of 16 across the zone, at right angles to those planes. As a check, the sums were repeated with lines of half as many, and with a Fourier series that is smoother from one line to the next, each time with other random shifts. That changes the given tables of Seebeck coefficients and conductivities by 1% or less, with a coefficient's size taken as at least 86 μV/K and at most 500.", "The highest power factor is sought among the dopings of 10¹⁷ to 10²¹ per cm³ that give the coefficient the carriers' own sign, and leave the Fermi level within 0.5 eV of the gap. At 300 K its coefficient is under 100 μV/K in size, so the carriers' own conduction of heat would leave a poor thermoelectric."]}, "run_times": {"this_property": ["r²SCAN+SOC single point with band energies, 3 runs (10 atoms, 40 k-points): from 11 s (bands at 72 k-points) to 16 s (bands at 110 k-points) on 16 vCPUs (AMD EPYC), summing to 41 s.", "r²SCAN+SOC single point with band energies, 2 runs (10 atoms, 40 k-points, bands at 158 k-points): 76 to 94 s each on 4 vCPUs (Intel Xeon).", "BoltzTraP2, band interpolation and Boltzmann transport, 3 runs (10 atoms, 11 bands): from 11 s to 15 s (both of those: 500 irreducible k-points) on 4 vCPUs (AMD EPYC), summing to 40 s.", "BoltzTraP2, band interpolation and search for valleys (10 atoms, 11 bands, 190 irreducible k-points): 3 s on 4 vCPUs (AMD EPYC).", "Together these used 25 vCPU-minutes."]}}